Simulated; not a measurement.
{"formula": "CaHf2TiN4", "space_group": "Imma", "property": "magnetic ground state among collinear orders", "method": {"name": "r²SCAN", "program": "dft", "known_error": "On metals with no moment on V to Ni or in an f shell in our tests, it told rightly whether a magnet has a net moment or is an antiferromagnet in 4 of 7, gave moments to 7 of 18 that have no magnetic order, and made weak magnets' moments several times too large. Its competing phases and elements may have used any of our builds. Put on one zero, their energies agreed within 0.13 meV per atom in nine of ten, but about one magnetic run in fifty ended in another state."}, "notes": ["The moments are spins alone, and a site's is that within a sphere whose radius is about 0.4 of its atom's shortest bond.", "The values with spin–orbit coupling rest on a further run, with no atom moved and the spins started along c. All the others leave it out."], "caution": "Some of these results are doubtful; see the notes after them.", "values": {"magnetic_order": "antiferromagnetic", "kind_of_order_is_decided_in_this_method": false, "net_moment_μB_per_formula_unit": 0.0, "site_moments_μB": {"Ti": [0.28, -0.28]}, "with_spin_orbit": {"sizes_of_spin_moments_μB": {"Ti": 0.24}}, "without_it_on_the_same_k_points": {"sizes_of_spin_moments_μB": {"Ti": 0.24}}, "list_of_orders": [{"order": "parallel spins", "energy_meV_per_magnetic_atom": -2.5}, {"order": "no moments", "energy_meV_per_magnetic_atom": 0}]}, "structure": {"cell": {"a": 6.376, "b": 6.469, "c": 9.062}, "sites": [["Ca", "4c", 0.25, 0.25, 0.25], ["Hf", "4a", 0, 0, 0], ["Hf", "4d", 0.25, 0.25, 0.75], ["Ti", "4b", 0, 0, 0.5], ["N", "8h", 0, 0.0187, 0.7499], ["N", "8i", 0.2496, 0.25, 0.5074]], "relaxed_in": "r²SCAN", "starting_structure": "a calculated one from the Alexandria database"}, "ground_state": {"method": "r²SCAN", "program": "dft", "energy_above_hull_meV_per_atom": 102}, "notes_on_the_results": {"notes": ["By their coarse meshes of k-points, the list's energies can be several meV off.", "The magnetic order is undecided, since the lowest states are too close to rank with confidence. The values are for one of them. Spins are opposed in all of the Ti–Ti pairs at 3.23 Å. The spins form alternating (010) layers, 3.2 Å apart. Only some starts reach its moments, and DFT often gives such a metal moments that the real one lacks, so this one's may not be real.", "This is the lowest state found from nine collinear starts. The list's distances and energies, per Ti, are from rougher runs with fewer k-points, on the structure relaxed from parallel spins. With the two compared states relaxed and with the full k-points, this state lies 1.9 meV per Ti below the state without moments."]}}